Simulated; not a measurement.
{"formula": "NaLi4F6", "space_group": "Cmcm", "property": "magnetic ground state among collinear orders", "method": {"name": "r²SCAN", "program": "dft", "known_error": "On oxides and halides that come out as metals without a U in our tests, it told rightly whether a magnet has a net moment or is an antiferromagnet in 25 of 44, and gave moments to 32 of 38 that have no magnetic order. Its competing phases and elements may have used any of our builds. Put on one zero, their energies agreed within 0.13 meV per atom in nine of ten, but about one magnetic run in fifty ended in another state."}, "notes": ["The moments are spins alone, and a site's is that within a sphere whose radius is about 0.4 of its atom's shortest bond.", "A label such as F1 counts that element's sites, in the structure's order.", "r²SCAN can give a metal moments that are too large, or that the real one lacks, and can choose the wrong order."], "caution": "Some of these results are doubtful; see the notes after them.", "structure": {"cell": {"a": 2.859, "b": 9.727, "c": 14.472}, "sites": [["Na", "4c", 0, 0.1436, 0.25], ["Li", "8f", 0, 0.103, 0.6283], ["Li", "8f", 0, 0.3604, 0.5429], ["F", "4a", 0, 0, 0], ["F", "4c", 0, 0.8208, 0.25], ["F", "8f", 0, 0.2699, 0.0798], ["F", "8f", 0, 0.4699, 0.6547]], "relaxed_in": "r²SCAN", "starting_structure": "a calculated one from the Alexandria database"}, "values": {"magnetic_order": "ferromagnetic", "kind_of_order_is_decided_in_this_method": false, "net_moment_μB_per_formula_unit": 1.0, "magnetisation_T": 0.12, "site_moments_μB": {"F1": 0.17, "F2": 0.29, "F3": 0.07, "F4": 0.19}, "spin_polarisation_at_fermi_level_percent": -100, "whole_band_gap_of_the_insulating_spin_eV": 9.83, "list_of_orders": [{"order": "parallel spins", "energy_meV_per_magnetic_atom": 0}, {"order": "spins opposed in half of the F2–F4 pairs at 2.84 Å, half at 3.15 Å and half of the F1–F2 pairs at 4.02 Å", "energy_meV_per_magnetic_atom": 2.5}, {"order": "spins opposed in none of the F2–F4 pairs at 2.84 Å, all at 3.15 Å and none of the F1–F2 pairs at 4.02 Å", "energy_meV_per_magnetic_atom": 2.5}]}, "ground_state": {"method": "r²SCAN", "program": "dft", "energy_above_hull_meV_per_atom": 72}, "notes_on_the_results": {"notes": ["By their coarse meshes of k-points, the list's energies can be several meV off.", "The polarisation is averaged over about 0.1 eV, and is negative since it favours the minority spin.", "The magnetic order is undecided, since the lowest states are too close to rank with confidence. One of them has a net moment of 0.7 μB per formula unit, and the values are for another.", "This is the lowest state found from 50 collinear starts. The list's distances and energies, per magnetic atom, are from rougher runs with fewer k-points, on the structure relaxed from parallel spins. With the full k-points, and relaxed only where that promised a gain, the best other state lies 2.5 meV per magnetic atom higher. The list leaves out further states, from +3.3 up. The atoms that count as magnetic here are 2/3 of the F.", "The ground state's Fermi level lies about 0.3 eV below a gap of about 9.3 eV, with 2 holes between them for every 22 atoms. It is a half-metal, with its gap in the majority spin. The crystal's carriers and moments are those of holes in its anions' p bands. A functional without exact exchange spreads such holes too far, and so can a hybrid on the same symmetric structure. A real crystal would probably trap them, on single anions or in bonds between two, and not be a magnetic metal."]}}